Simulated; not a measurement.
{"formula": "SnB4O7", "space_group": "Pmn2_1", "property": "dielectric response", "method": {"name": "r²SCAN perturbation theory, at 0 K", "program": "dft", "known_error": "In our tests against measurements, in r²SCAN, electronic permittivities of main-group and closed-shell compounds were typically 4% too high (65 crystals), and static ones under 20 were 4% off (85, mostly measured at room temperature)."}, "notes": ["The indices and the reflectance, at normal incidence, hold well below the gap and above the vibrations, and the polarisability is by Clausius and Mossotti's relation. A single permittivity is a mean over directions, and the single index and the reflectance follow from the mean electronic permittivity. The principal indices are listed lowest first, and the birefringence is their spread.", "Tensors have x along a and y in the plane of a and b, and a Born tensor is that of the atom at its site's listed position, with a row for each direction of the field. An element's sites are numbered in the structure's order.", "The listed frequencies are harmonic, at Γ and transverse, with each degenerate set given once. Stability away from Γ wasn't calculated.", "The static permittivity is for a cell that keeps its shape, so it leaves out any part from a piezoelectric strain.", "The values leave out spin–orbit coupling.", "The remaining notes are on the crystal's structure and ground state.", "The measured crystal that matches it was made under high pressure, and may be only metastable at normal pressure.", "The gap in r²SCAN is typically 20 to 30% too narrow, by our tests."], "structure": {"cell": {"a": 10.872, "b": 4.451, "c": 4.237}, "sites": [["Sn", "2a", 0, 0.1705, 0], ["B", "4b", 0.1227, 0.6721, 0.445], ["B", "4b", 0.2489, 0.8238, 0.9143], ["O", "2a", 0, 0.768, 0.3361], ["O", "4b", 0.1382, 0.7273, 0.7744], ["O", "4b", 0.143, 0.3591, 0.3645], ["O", "4b", 0.2189, 0.8713, 0.2684]], "relaxed_in": "r²SCAN", "starting_structure": "a measured one from the Crystallography Open Database"}, "values": {"static_permittivity": 18.9, "electronic_permittivity": 3.75, "ionic_permittivity": 15.2, "refractive_index": 1.94, "principal_refractive_indices": [1.921, 1.939, 1.947], "birefringence": 0.026, "reflectance_below_the_gap": 0.102, "electronic_polarisability_Å3_per_formula_unit": 11.7, "static_permittivity_tensor": [[13.1, 0, 0], [0, 27.1, 0], [0, 0, 16.6]], "electronic_permittivity_tensor": [[3.79, 0, 0], [0, 3.76, 0], [0, 0, 3.69]], "born_charges_e": [{"site": "Sn", "mean": 3.54, "tensor": [[3.37, 0, 0], [0, 3.79, 0.26], [0, 0.29, 3.45]]}, {"site": "B1", "mean": 2.68, "tensor": [[2.45, 0.2, 0.01], [-0.15, 2.87, 0.17], [0.11, 0.1, 2.72]]}, {"site": "B2", "mean": 2.63, "tensor": [[3.15, -0.22, -0.06], [-0.22, 2.23, 0.08], [-0.15, 0.13, 2.51]]}, {"site": "O1", "mean": -2.01, "tensor": [[-2.35, 0, 0], [0, -2.01, 0.51], [0, 0.5, -1.68]]}, {"site": "O2", "mean": -2.03, "tensor": [[-2.08, -0.06, -0.31], [-0.03, -1.77, -0.45], [-0.18, -0.45, -2.23]]}, {"site": "O3", "mean": -2.13, "tensor": [[-2.26, 0.26, -0.5], [0.35, -2.39, -0.38], [-0.5, -0.3, -1.74]]}, {"site": "O4", "mean": -1.92, "tensor": [[-1.76, -0.36, 0.32], [-0.35, -1.84, -0.14], [0.28, -0.12, -2.14]]}], "infrared_active_frequencies_cm-1": [54, 72, 106, 135, 136, 163, 230, 246, 273, 283, 299, 299, 353, 422, 427, 437, 495, 495, 500, 545, 558, 608, 611, 614, 619, 631, 653, 700, 708, 720, 773, 788, 789, 801, 809, 865, 872, 874, 905, 934, 946, 949, 982, 1004, 1021, 1026, 1085, 1101, 1102, 1155, 1191, 1335], "permittivity_that_each_adds": [1.58, 5.33, 1.4, 1.66, 2.14, 0.0, 0.03, 0.05, 0.0, 0.0, 0.02, 0.0, 0.03, 0.0, 0.03, 0.0, 0.0, 0.0, 0.02, 0.04, 0.0, 0.01, 0.04, 0.09, 0.0, 0.14, 0.09, 0.0, 0.21, 0.57, 0.14, 0.0, 0.32, 0.03, 0.03, 0.0, 0.04, 0.22, 0.02, 0.11, 0.16, 0.01, 0.02, 0.0, 0.13, 0.09, 0.05, 0.0, 0.06, 0.08, 0.18, 0.0], "other_optical_frequencies_cm-1": [135, 180, 262, 327, 403, 482, 523, 605, 625, 712, 737, 798, 934, 1007, 1021, 1079, 1138], "highest_polar_longitudinal_frequency_cm-1": 1335}, "ground_state": {"method": "r²SCAN", "program": "dft", "energy_above_hull_meV_per_atom": 0, "magnetic_order": "none"}, "notes_on_the_results": {"notes": ["Of the 15.2 that the ions add to the mean permittivity, 5.33 comes from the vibration at 72 cm⁻¹ (kinetic energy 73% Sn and 20% O), 2.14 from that at 136 cm⁻¹ (56% Sn, 34% O and 10% B) and 1.66 from that at 135 cm⁻¹ (59% Sn, 31% O and 10% B). The lowest vibration that adds 0.1 or more is at 54 cm⁻¹ (96% Sn), and adds 1.58. The polar vibrations' mean frequency, weighted by what each adds and taken over inverse squares, is 90 cm⁻¹.", "The lowest optical vibration's kinetic energy is 96% Sn, and the highest one's 66% B and 34% O."]}, "run_times": {"this_property": ["r²SCAN DFPT Γ-point phonons, permittivity and Born charges with their ground state (24 atoms, 60 k-points, further k-points of its own for the field's response): 56 s on 16 vCPUs (AMD EPYC)."]}}